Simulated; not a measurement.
{"formula": "Ti3MnNi2Ga3", "space_group": "P-62m", "property": "magnetic moments under pressure", "method": {"name": "r²SCAN, from cells of slightly less and more volume with the shape and atoms relaxed, at 0 K", "program": "dft", "known_error": "In our tests of r²SCAN on three strongly magnetic metals, the net moment's fall with pressure was within 12% of the measured one in two of them, but three times too small in YFe₂, and in 29 crystals whose d ln m/d ln V was 1 or more, another meta-GGA found no magnetic order in half, and typically differed by a factor of two in the rest."}, "caution": "Some of these results are doubtful; see the notes after them.", "structure": {"cell": {"a": 7.01, "c": 2.905}, "sites": [["Ti", "3f", 0.2743, 0, 0], ["Mn", "1b", 0, 0, 0.5], ["Ni", "2c", "1/3", "2/3", 0], ["Ga", "3g", 0.6207, 0, 0.5]], "relaxed_in": "r²SCAN", "starting_structure": "a calculated one from the Alexandria database"}, "values": {"log_moment_slope_with_log_volume": 6.92, "hydrostatic_bulk_modulus_GPa": 150}, "ground_state": {"method": "r²SCAN", "program": "dft", "energy_above_hull_meV_per_atom": 145, "magnetic_order": "ferrimagnetic", "kind_of_order_is_decided_in_this_method": false}, "notes_on_the_results": {"notes": ["With 2% less and more volume (steps of 0.02 in ln V), and the shape and atoms relaxed, in the same magnetic order, the pressure changes by +3.12 and −2.86 GPa, which is a bulk modulus of 150 GPa. Each 1% of volume changes a by 0.27% and c by 0.46%.", "The integral of the spin density's size, which is 0.14 μB per atom, changes by −12.31% when squeezed and by +15.37% when stretched, so d ln m/d ln V is 6.92. The net moment changes by −0.061 and +0.070 μB per formula unit.", "Its elastic constants didn't settle whether the structure is mechanically stable, and these results are for it with its symmetry kept.", "The remaining notes are on the crystal's structure and ground state.", "The magnetic order is undecided, since the lowest states are too close to rank with confidence. DFT often gives a metal weak moments that the real one lacks, so this one's may not be real."]}, "run_times": {"this_property": ["r²SCAN relaxation in a fixed cell, 5 runs (9 atoms, 833 k-points, spin-polarised): from 22 s (2 steps) to 48 s (3 steps) on 16 vCPUs (Intel Xeon), summing to 3.5 min."]}}